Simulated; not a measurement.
{"formula": "Y6CuAu5", "space_group": "Cmmm", "property": "Mössbauer parameters", "of": {"nucleus": "197Au"}, "method": {"name": "r²SCAN", "program": "dft", "known_error": "Those of linear gold(I) were 11 to 38% too small, and those of square-planar gold(III) up to 1.9 mm/s off, most of all where the measured one is near zero."}, "notes": ["Spin–orbit coupling is left out, which can move the gradients at and beside Au. In our tests it moved some heavy elements' by next to nothing, and Bi's in Bi₂Se₃ by over half.", "The line was fitted to shifts from −1.47 to +2.45 mm/s, so one outside that range may be further off."], "caution": "Some of these results are doubtful; see the notes after them.", "values": {"sites": {"Au1": {"isomer_shift_mm_per_s": null, "quadrupole_splitting_mm_per_s": -0.91, "Vzz_1e21_V_per_m2": -8.57, "asymmetry": 0.08, "Vzz_axis": "along c"}, "Au2": {"isomer_shift_mm_per_s": null, "quadrupole_splitting_mm_per_s": 0.37, "Vzz_1e21_V_per_m2": 3.21, "asymmetry": 0.7, "Vzz_axis": "along c"}, "Au3": {"isomer_shift_mm_per_s": null, "quadrupole_splitting_mm_per_s": -0.06}}}, "structure": {"cell": {"a": 5.038, "b": 15.15, "c": 7.143}, "sites": [["Y", "4k", 0, 0, 0.249], ["Y", "8n", 0, 0.3345, 0.2478], ["Cu", "2b", 0.5, 0, 0], ["Au", "2c", 0.5, 0, 0.5], ["Au", "4i", 0, 0.1605, 0], ["Au", "4j", 0, 0.1698, 0.5]], "relaxed_in": "r²SCAN", "starting_structure": "a calculated one from the Alexandria database"}, "ground_state": {"method": "r²SCAN", "program": "dft", "energy_above_hull_meV_per_atom": 37, "magnetic_order": "none"}, "notes_on_the_results": {"notes": ["The parameters are for atoms at rest. Velocities are for the γ ray of 77.3 keV. The splitting has the sign of eQVzz, for the ground level's tabulated quadrupole moment Q of +547 mb (Stone, IAEA, INDC(NDS)-0833, 2021). A site's number counts its element's sites in the structure's order.", "At Au1 the isomer shift comes out as +6.05 mm/s.", "At Au1, a coarser mesh of k-points changes the quadrupole splitting by 0.07 mm/s.", "At Au2 the isomer shift comes out as +6.13 mm/s.", "At Au2, a coarser mesh of k-points changes the quadrupole splitting by 0.02 mm/s.", "At Au3 the isomer shift comes out as +6.04 mm/s.", "At Au3, a coarser mesh of k-points changes the quadrupole splitting by 0.04 mm/s.", "So its gradient, in 10²¹ V/m², isn't given as a value: Vzz = −0.53 along b and η = 0.40.", "By Löwdin's projections in the DFT code, Au1's d orbitals hold 9.59 electrons, and dxy + dx²−y² − (dxz + dyz)/2 − dz² is +0.01, with z along the axis of Vzz; Au2's d orbitals hold 9.58 electrons, and dxy + dx²−y² − (dxz + dyz)/2 − dz² is 0.00, with z along the axis of Vzz; Au3's d orbitals hold 9.60 electrons, and dxy + dx²−y² − (dxz + dyz)/2 − dz² is 0.00, with z along the axis of Vzz. These counts move charge from anions to cations, so they compare only between sites with like neighbours, and to about 0.03 electron. A positive imbalance makes Vzz more positive, but uneven p orbitals, which aren't counted, often outweigh it.", "The isomer shift is against a source in Pt, from the density at the nucleus by a straight line that is fitted to the measured shifts of 12 sites. It misses those by nearly a fifth of their range, so the shift isn't given as a value."]}, "run_times": {"this_property": ["r²SCAN single point with electric field gradients (12 atoms, 648 k-points): 2.3 min on 4 vCPUs (Intel Xeon).", "r²SCAN single point with electric field gradients on a coarser k-mesh as a check (12 atoms, 320 k-points): 74 s on 4 vCPUs (Intel Xeon).", "r²SCAN single point (12 atoms, 320 k-points): 16 s on 16 vCPUs (AMD EPYC).", "Together these used 18 vCPU-minutes."]}}